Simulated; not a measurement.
{"formula": "TaRuAs", "space_group": "F-43m", "property": "point defect", "of": {"defect": "interstitial H"}, "method": {"name": "DD-RSH-CAM supercell at one k-point, with the atoms held where r²SCAN left them after a search in PBEsol, and corrected for its size", "program": "VASP 6.6.1, with our DFT code for the band gap and the permittivities, and pydefect 0.10.1 for the correction", "known_error": "Hydrogen's levels were 0.13 eV from measured ones on average in eight semiconductors."}, "notes": ["Charges from +1 to −1 were calculated, in a supercell of 48 atoms whose images lie 10.3 Å apart. There, at one mean-value k-point, away from Γ, VASP relaxed twelve defect structures with PBEsol, and then, with r²SCAN, the best at each charge that the defect held. A relaxation stops, often at its first step in the second functional, once it is predicted to gain under 4 meV more in the first or 8 meV in the second, and that gain is counted. One that runs out of steps may have up to 50 meV left. The size correction (after Kumagai and Oba) uses a static permittivity of 29.", "Only its likeliest places were calculated, so a lower one may have been missed. Only the nearest neighbours are listed, so longer bonds may be left out."], "caution": "Some of these results are doubtful; see the notes after them.", "structure": {"cell": {"a": 5.934}, "sites": [["Ta", "4a", 0, 0, 0], ["Ru", "4c", 0.25, 0.25, 0.25], ["As", "4b", 0.5, 0.5, 0.5]], "relaxed_in": "r²SCAN", "starting_structure": "a calculated one from the Alexandria database"}, "values": {"host_band_gap_eV": 1.12, "stable_charges": [1, -1], "further_charges_may_be_stable": true, "transition_levels": [{"charges": "+1/-1", "above_valence_band_eV": 1.1, "below_conduction_band_eV": 0.01}]}, "ground_state": {"method": "r²SCAN", "program": "our DFT code", "energy_above_hull_meV_per_atom": 0, "magnetic_order": "none"}, "notes_on_the_results": {"notes": ["VASP then ran DD-RSH-CAM on two of the defect's structures and on the perfect cell, with the atoms held. Those are the states that were stable in r²SCAN or might become so, and the hybrid hasn't tested any other charge. The valence-band top is the perfect cell's highest level, moved by r²SCAN's step from its k-point to the true top, and the gap of 1.1 eV is DD-RSH-CAM's by our DFT code. These values leave out spin–orbit coupling, which narrows the ground state's gap by 0.02 eV. DD-RSH-CAM's share of exact exchange falls from 100% at short range to 6% at long range, which is the inverse of the crystal's electronic permittivity, and is half way between at 0.3 Å. Where a band edge is made of d levels whose shell isn't full, DD-RSH-CAM's gap can be far too wide: by 1 to 3 eV in the monoxides from MnO to NiO (Liu et al., 2020, J. Phys.: Condens. Matter 32, 015502). In our tests it is 0.7 eV too wide in TiO₂, whose shell is empty, and in LiCoO₂, whose cobalt has no moment, it is 6.5 eV where HSE06 gives 4.2.", "As the Fermi level rises through the gap, the defect's charge goes from +1 to −1. (+1/−1) lies 1.10 eV above the valence-band top and 0.01 eV below the conduction-band bottom. It takes more than one electron at once, but there the charge 0 lies 0.01 eV higher by a hydrogen-like estimate, so near that a negative U isn't shown.", "Counting from the valence-band top, the study from r²SCAN's energies, in HSE06's gap of 1.3 eV, has (+1/−1) at 1.22 eV. That puts (+1/−1) 0.11 eV below HSE06's conduction-band bottom.", "At a charge of +1, it has 1 Ru at 1.64 Å. At a charge of −1, it has 4 Ta at 2.40 to 2.53 Å and 4 As at 2.59 to 2.68 Å.", "The level (+1/−1) lies so near the conduction-band bottom that the charge −1 may not be stable.", "The remaining notes are on the crystal's structure and ground state.", "At its size, the gap in r²SCAN is typically 20 to 40% too narrow, by our tests, and can be under half the real one."]}, "run_times": {"this_property": ["Our DFT code, r²SCAN DFPT permittivity and Born charges with their ground state (3 atoms, 432 k-points, further k-points of its own for the field's response): 14 s on 4 vCPUs (AMD EPYC).", "Our DFT code, RPA@r²SCAN dielectric matrix at one q-point with its ground state (3 atoms, 2×2×2 k-mesh, 469 empty bands, 150 eV screening cutoff): 5 s on 4 vCPUs (Intel Xeon).", "Our DFT code, DD-RSH-CAM single point (3 atoms, 7×7×7 k-mesh): 14 s on 16 vCPUs (AMD EPYC).", "Our DFT code, DD-RSH-CAM's screened stand-in single point with band energies (3 atoms, 7×7×7 k-mesh, bands at 4 k-points): 30 s on 16 vCPUs (AMD EPYC).", "Our DFT code, r²SCAN single point (3 atoms, 6×6×6 k-mesh): 5 s on 4 vCPUs (Intel Xeon).", "Our DFT code, HSE06 single point with band energies (3 atoms, 7×7×7 k-mesh, bands at 4 k-points): 38 s on 16 vCPUs (AMD EPYC).", "Our DFT code, r²SCAN single point with band energies (3 atoms, 7×7×7 k-mesh, bands at 4 k-points): 4 s on 4 vCPUs (AMD EPYC).", "Our DFT code, r²SCAN DFPT Γ-point phonons, permittivity and Born charges with their ground state (3 atoms, 432 k-points, further k-points of its own for the field's response): 23 s on 4 vCPUs (AMD EPYC).", "pydefect, finite-size charge corrections, 14 runs: 2 to 3 s each on 4 vCPUs (AMD EPYC), summing to 39 s.", "Its runs, timed or not, include those on the perfect crystal, and the semilocal search for the defect's structures."]}}